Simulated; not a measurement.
{"series": "Responses to fields and strains: Al0.67Sc0.33N with n Ga on cation sites, in a cell of 48 formula units, as a film at +1% strain", "what_changes": "the number n", "about": "These values are gathered from the members' own records, and the series may have further members that aren't given here. A pair of members is compared in the methods that have both. The methods disagree on it if two put it in opposite orders, each by more than any stated margin, and it's otherwise too close to tell if one is within that margin. Signs are counted likewise. A percentage is null where the mean size is within the margin. Agreement between methods doesn't show that they're right.", "quantities": [{"quantity": "the wurtzite phase's static permittivity along c", "methods_and_checks": ["DFT, for one domain at 0 K, from structures that the learned potential PET-MAD proposed. Each functional has its own relaxations. Against measurements, the static permittivity of stress-free cells in r²SCAN+rVV10 had errors of −35 to +15% (9 values) in AlN and its alloys."], "members": [{"member": "n = 0 (Al32Sc16N48)", "r²SCAN+rVV10": 13.83, "r²SCAN": 13.76, "PBEsol": 15.02, "LDA": 14.93}, {"member": "n = 4 (Al28Sc16Ga4N48)", "r²SCAN+rVV10": 14.0, "r²SCAN": 13.93, "PBEsol": 15.13, "LDA": 15.01}, {"member": "n = 8 (Al24Sc16Ga8N48)", "r²SCAN+rVV10": 13.94, "r²SCAN": 13.89, "PBEsol": 14.95, "LDA": 14.8}], "agreement": {"margin": 0.05, "all methods": {"on_each_member's_sign": {"agree": 3, "disagree": 0}, "on_each_pair's_order": {"agree": 1, "disagree": 1, "too_close_to_tell": 1}}, "r²SCAN against r²SCAN+rVV10": {"on_each_member's_sign": {"agree": 3, "disagree": 0}, "on_each_pair's_order": {"agree": 2, "disagree": 0, "too_close_to_tell": 1}, "mean_difference": -0.0633, "mean_absolute_difference_as_percent_of_the_mean_size": 0.5, "mean_absolute_difference_in_changes_between_members_as_percent_of_their_mean_size": 11.8}, "PBEsol against r²SCAN+rVV10": {"on_each_member's_sign": {"agree": 3, "disagree": 0}, "on_each_pair's_order": {"agree": 2, "disagree": 1}, "mean_difference": 1.11, "mean_absolute_difference_as_percent_of_the_mean_size": 8.0, "mean_absolute_difference_in_changes_between_members_as_percent_of_their_mean_size": 105.9}, "LDA against r²SCAN+rVV10": {"on_each_member's_sign": {"agree": 3, "disagree": 0}, "on_each_pair's_order": {"agree": 2, "disagree": 1}, "mean_difference": 0.99, "mean_absolute_difference_as_percent_of_the_mean_size": 7.1, "mean_absolute_difference_in_changes_between_members_as_percent_of_their_mean_size": 141.2}}}, {"quantity": "the wurtzite phase's e33, in C/m²", "methods_and_checks": ["DFT, for one domain at 0 K, from structures that the learned potential PET-MAD proposed. Each functional has its own relaxations. Against measurements, the constants e of stress-free cells in r²SCAN+rVV10 had errors of −13 to +24% (14 values) in AlN and its alloys."], "members": [{"member": "n = 0 (Al32Sc16N48)", "r²SCAN+rVV10": 2.9, "r²SCAN": 2.79, "PBEsol": 3.13, "LDA": 3.32}, {"member": "n = 4 (Al28Sc16Ga4N48)", "r²SCAN+rVV10": 2.84, "r²SCAN": 2.72, "PBEsol": 3.02, "LDA": 3.21}, {"member": "n = 8 (Al24Sc16Ga8N48)", "r²SCAN+rVV10": 2.71, "r²SCAN": 2.59, "PBEsol": 2.84, "LDA": 3.02}], "agreement": {"margin": 0.015, "all methods": {"on_each_member's_sign": {"agree": 3, "disagree": 0}, "on_each_pair's_order": {"agree": 3, "disagree": 0}}, "r²SCAN against r²SCAN+rVV10": {"on_each_member's_sign": {"agree": 3, "disagree": 0}, "on_each_pair's_order": {"agree": 3, "disagree": 0}, "mean_difference": -0.117, "mean_absolute_difference_as_percent_of_the_mean_size": 4.1, "mean_absolute_difference_in_changes_between_members_as_percent_of_their_mean_size": 5.3}, "PBEsol against r²SCAN+rVV10": {"on_each_member's_sign": {"agree": 3, "disagree": 0}, "on_each_pair's_order": {"agree": 3, "disagree": 0}, "mean_difference": 0.18, "mean_absolute_difference_as_percent_of_the_mean_size": 6.4, "mean_absolute_difference_in_changes_between_members_as_percent_of_their_mean_size": 52.6}, "LDA against r²SCAN+rVV10": {"on_each_member's_sign": {"agree": 3, "disagree": 0}, "on_each_pair's_order": {"agree": 3, "disagree": 0}, "mean_difference": 0.367, "mean_absolute_difference_as_percent_of_the_mean_size": 13.0, "mean_absolute_difference_in_changes_between_members_as_percent_of_their_mean_size": 57.9}}}, {"quantity": "the wurtzite phase's d33 with its plane clamped, in pm/V", "methods_and_checks": ["DFT, for one domain at 0 K, from structures that the learned potential PET-MAD proposed. Each functional has its own relaxations. Against measurements, the constants d of stress-free cells in r²SCAN+rVV10 had errors of −22 to +28% (9 values) in AlN and its alloys."], "members": [{"member": "n = 0 (Al32Sc16N48)", "r²SCAN+rVV10": 15.72, "r²SCAN": 14.8, "PBEsol": 19.6, "LDA": 20.62}, {"member": "n = 4 (Al28Sc16Ga4N48)", "r²SCAN+rVV10": 15.13, "r²SCAN": 14.26, "PBEsol": 18.35, "LDA": 19.23}, {"member": "n = 8 (Al24Sc16Ga8N48)", "r²SCAN+rVV10": 13.99, "r²SCAN": 13.19, "PBEsol": 16.45, "LDA": 17.18}], "agreement": {"margin": 0.05, "all methods": {"on_each_member's_sign": {"agree": 3, "disagree": 0}, "on_each_pair's_order": {"agree": 3, "disagree": 0}}, "r²SCAN against r²SCAN+rVV10": {"on_each_member's_sign": {"agree": 3, "disagree": 0}, "on_each_pair's_order": {"agree": 3, "disagree": 0}, "mean_difference": -0.863, "mean_absolute_difference_as_percent_of_the_mean_size": 5.8, "mean_absolute_difference_in_changes_between_members_as_percent_of_their_mean_size": 6.9}, "PBEsol against r²SCAN+rVV10": {"on_each_member's_sign": {"agree": 3, "disagree": 0}, "on_each_pair's_order": {"agree": 3, "disagree": 0}, "mean_difference": 3.19, "mean_absolute_difference_as_percent_of_the_mean_size": 21.3, "mean_absolute_difference_in_changes_between_members_as_percent_of_their_mean_size": 82.1}, "LDA against r²SCAN+rVV10": {"on_each_member's_sign": {"agree": 3, "disagree": 0}, "on_each_pair's_order": {"agree": 3, "disagree": 0}, "mean_difference": 4.06, "mean_absolute_difference_as_percent_of_the_mean_size": 27.2, "mean_absolute_difference_in_changes_between_members_as_percent_of_their_mean_size": 98.8}}}, {"quantity": "the wurtzite phase's thickness coupling kt², in %", "methods_and_checks": ["DFT, for one domain at 0 K, from structures that the learned potential PET-MAD proposed. Each functional has its own relaxations. Against measurements, the coupling of stress-free cells in r²SCAN+rVV10 had errors of −4 to +94% (7 values) in AlN and its alloys."], "members": [{"member": "n = 0 (Al32Sc16N48)", "r²SCAN+rVV10": 27.1, "r²SCAN": 25.3, "PBEsol": 31.5, "LDA": 34.1}, {"member": "n = 4 (Al28Sc16Ga4N48)", "r²SCAN+rVV10": 25.7, "r²SCAN": 23.9, "PBEsol": 29.3, "LDA": 31.7}, {"member": "n = 8 (Al24Sc16Ga8N48)", "r²SCAN+rVV10": 23.5, "r²SCAN": 21.8, "PBEsol": 26.1, "LDA": 28.4}], "agreement": {"margin": 0.15, "all methods": {"on_each_member's_sign": {"agree": 3, "disagree": 0}, "on_each_pair's_order": {"agree": 3, "disagree": 0}}, "r²SCAN against r²SCAN+rVV10": {"on_each_member's_sign": {"agree": 3, "disagree": 0}, "on_each_pair's_order": {"agree": 3, "disagree": 0}, "mean_difference": -1.77, "mean_absolute_difference_as_percent_of_the_mean_size": 6.9, "mean_absolute_difference_in_changes_between_members_as_percent_of_their_mean_size": 2.8}, "PBEsol against r²SCAN+rVV10": {"on_each_member's_sign": {"agree": 3, "disagree": 0}, "on_each_pair's_order": {"agree": 3, "disagree": 0}, "mean_difference": 3.53, "mean_absolute_difference_as_percent_of_the_mean_size": 13.9, "mean_absolute_difference_in_changes_between_members_as_percent_of_their_mean_size": 50.0}, "LDA against r²SCAN+rVV10": {"on_each_member's_sign": {"agree": 3, "disagree": 0}, "on_each_pair's_order": {"agree": 3, "disagree": 0}, "mean_difference": 5.97, "mean_absolute_difference_as_percent_of_the_mean_size": 23.5, "mean_absolute_difference_in_changes_between_members_as_percent_of_their_mean_size": 58.3}}}, {"quantity": "the wurtzite phase's C33, in GPa", "methods_and_checks": ["DFT, for one domain at 0 K, from structures that the learned potential PET-MAD proposed. Each functional has its own relaxations. Against measurements, the stiffness of stress-free cells in r²SCAN+rVV10 had errors of −16 to +14% (19 values) in AlN and its alloys."], "members": [{"member": "n = 0 (Al32Sc16N48)", "r²SCAN+rVV10": 185.0, "r²SCAN": 188.0, "PBEsol": 160.0, "LDA": 161.0}, {"member": "n = 4 (Al28Sc16Ga4N48)", "r²SCAN+rVV10": 187.0, "r²SCAN": 191.0, "PBEsol": 165.0, "LDA": 167.0}, {"member": "n = 8 (Al24Sc16Ga8N48)", "r²SCAN+rVV10": 193.0, "r²SCAN": 197.0, "PBEsol": 173.0, "LDA": 176.0}], "agreement": {"margin": 1.5, "all methods": {"on_each_member's_sign": {"agree": 3, "disagree": 0}, "on_each_pair's_order": {"agree": 3, "disagree": 0}}, "r²SCAN against r²SCAN+rVV10": {"on_each_member's_sign": {"agree": 3, "disagree": 0}, "on_each_pair's_order": {"agree": 3, "disagree": 0}, "mean_difference": 3.67, "mean_absolute_difference_as_percent_of_the_mean_size": 1.9, "mean_absolute_difference_in_changes_between_members_as_percent_of_their_mean_size": 12.5}, "PBEsol against r²SCAN+rVV10": {"on_each_member's_sign": {"agree": 3, "disagree": 0}, "on_each_pair's_order": {"agree": 3, "disagree": 0}, "mean_difference": -22.3, "mean_absolute_difference_as_percent_of_the_mean_size": 11.9, "mean_absolute_difference_in_changes_between_members_as_percent_of_their_mean_size": 62.5}, "LDA against r²SCAN+rVV10": {"on_each_member's_sign": {"agree": 3, "disagree": 0}, "on_each_pair's_order": {"agree": 3, "disagree": 0}, "mean_difference": -20.3, "mean_absolute_difference_as_percent_of_the_mean_size": 10.8, "mean_absolute_difference_in_changes_between_members_as_percent_of_their_mean_size": 87.5}}}]}